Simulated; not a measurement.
{"formula": "ZrMo", "space_group": "P4/nmm", "property": "relaxed structure and formation energy", "method": {"name": "r²SCAN", "program": "dft", "known_error": "On alloys and other crystals with few anions or none in our tests, it missed measured formation enthalpies by 0.05 eV per atom and volumes by 1.5% on average. Its competing phases and elements may have used any of our builds. Put on one zero, their energies agreed within 0.13 meV per atom in nine of ten, but about one magnetic run in fifty ended in another state."}, "notes": ["A learned potential took the relaxation's first steps, and DFT finished it. No distortion of lower symmetry was looked for, except any that an order of spins or orbitals brings, so the crystal may be unstable against one.", "The hull is built from a list of measured and predicted phases of these elements, in the same method. Most of those were relaxed by a learned potential and then loosely by DFT, which in a few left the potential's cell as it was.", "In our tests the cohesive energies of 22 transition metals missed by 0.4 eV per atom on average, and a compound carries its elements' errors in proportion.", "The states at the Fermi level are averaged over about 0.1 eV.", "The formation energy is relative to ω-Zr (lower in r²SCAN than its usual form) and bcc Mo."], "structure": {"origin_choice": 2, "cell": {"a": 3.218, "c": 7.329}, "sites": [["Zr", "2c", 0.25, 0.25, 0.1501], ["Mo", "2c", 0.25, 0.25, 0.5959]], "relaxed_in": "r²SCAN", "before_relaxation": {"source": "a calculated one from the Alexandria database", "space_group": "P4/nmm", "origin_choice": 2, "cell": {"a": 3.226, "c": 7.343}, "sites": [["Zr", "2c", 0.25, 0.25, 0.1491], ["Mo", "2c", 0.25, 0.25, 0.5966]]}}, "values": {"formation_energy_eV_per_atom": 0.014, "energy_above_hull_meV_per_atom": 111, "cohesive_energy_eV_per_atom": 5.65, "band_gap_eV": 0.0, "states_at_fermi_level_per_eV_per_atom": 0.9, "unenhanced_sommerfeld_coefficient_mJ_per_K2_per_mol_of_atoms": 2.11, "density_g_per_cm3": 8.19, "volume_Å3_per_atom": 18.98, "magnetic_order": "none", "dimensions_of_bonding": 3, "is_polar": false, "nearest_neighbours_Å": {"Mo–Mo": 2.67, "Zr–Mo": 2.94}, "neighbours": {"Zr": "5 Mo (4 at 2.94 and 1 at 3.27 Å) and 8 Zr (4 at 3.17 and 4 at 3.22 Å)", "Mo": "8 Mo (4 at 2.67 and 4 at 3.22 Å) and 5 Zr (4 at 2.94 and 1 at 3.27 Å)"}, "lowest_mixture_of_other_formulas": [{"formula": "ZrMo2", "space_group": "Fd-3m", "share_of_atoms": 0.75, "formation_energy_eV_per_atom": -0.13, "structure_is_from": "the Materials Project"}, {"formula": "Zr", "share_of_atoms": 0.25}], "energy_above_that_mixture_meV_per_atom": 111}, "notes_on_the_results": {"notes": ["Another structure of this formula, one from the Materials Project in space group Cmmm, lies 130 meV per atom above the crystal.", "No lower state came from starting with parallel or opposed spins. The first, coarse run had moments, which died in the relaxation."]}, "run_times": {"relaxation_and_ground_state": ["The learned potential PET-MAD, first guess at the structure, which DFT may not use (4 atoms): 8 s on 4 vCPUs (AMD EPYC).", "r²SCAN single point, 17 runs: from 3 s (4 atoms, 432 k-points, light settings) to 39 s (8 atoms, 216 k-points, spin-polarised, light settings) on 4 vCPUs (Intel Xeon), summing to 3.5 min.", "r²SCAN relaxation, 2 runs (4 atoms, 486 k-points, spin-polarised, 7 steps): 32 to 37 s each on 4 vCPUs (Intel Xeon).", "r²SCAN relaxation (4 atoms, 2,700 k-points, 7 steps): 31 s on 16 vCPUs (Intel Xeon).", "r²SCAN single point with band energies (4 atoms, 576 k-points, bands at 270 k-points): 14 s on 4 vCPUs (Intel Xeon).", "Together these used 28 vCPU-minutes."]}}